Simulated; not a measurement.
{"fragment": "Si(CH3)(OC(CF3)(CHC(CF3)(O)))", "formula": "SiC6H4O2F6", "face": "Cu(111)", "about": "Part of a network of reactions for the thermal atomic layer deposition of Cu on itself. The slab was cut from the crystal at rev-vdW-DF2's lattice (a = 3.608 Å), and is 6.2 Å thick, with its lowest 50% of atoms held. In rev-vdW-DF2's tests of this slab with Cl, CO and an adatom, a finer k-mesh than the energies' moved an energy of adsorption by up to 0.02 eV (1.4%), a wider cell (where the site was the same) by 0.03 eV (2.2%), and more held layers by 0.04 eV (3.0%), where the percentages are of those energies' mean size.", "method": "Plane-wave PAW DFT. rev-vdW-DF2 made the structures and vibrations, from starts that learned potentials proposed, and r²SCAN+rVV10, optB88-vdW and RPBE are single points on those structures. optB88-vdW is close kin to rev-vdW-DF2, so their agreement shows little, and RPBE has no dispersion, so it binds large fragments too weakly. A star marks what is adsorbed. Each fragment is alone in its cell on a clean face, where a film that grows is crowded and rough. Energies are electronic, with no zero-point energy unless they say so. The slab is Cu100, with its lowest 50 atoms held, in a cell of 1.41 nm² by 25 Å, with a dipole correction. Its k-mesh is 2×2 shifted for structures and 3×3 shifted for energies, which are extrapolated from a Gaussian smearing of 0.2 eV. Each energy had a search for lower electronic states. rev-vdW-DF2's also tested for a magnet, and the other methods have spin only where it found one. Free molecules and solids were relaxed in rev-vdW-DF2 too, in cells and meshes of their own, and each method has one cutoff for them and the slab. Atoms count as bonded within 1.22 times the sum of their covalent radii plus 0.1 Å, and hollows of different stacking aren't told apart. Wavenumbers are with the slab held still, so by the reduced mass the stretch of a bond to one of its atoms is too low, by up to about half where that atom is much the lighter.", "search": "The learned potential PET-MAD relaxed 112 starts, which were made by docking it at random sites. It then tried 96 changes to the lowest. Another learned potential relaxed 144 more starts. DFT relaxed 4 of the proposed structures.", "known_errors": ["Against 9 binding energies of H, O and small molecules on Ru, Rh and Ir, derived from measurements, the mean absolute error was 0.33 eV (29% of the mean size) in rev-vdW-DF2, 0.49 (43%) in r²SCAN+rVV10, 0.33 (29%) in optB88-vdW and 0.29 (25%) in RPBE. In rev-vdW-DF2, all of them were too strong. RPBE's error is mostly that of NH₃ and two alkanes, which it binds too weakly or not at all. In rev-vdW-DF2, 7 differences between them of over 0.2 eV (0.61 on average) were 25% off, and 100% had the right sign. So rev-vdW-DF2 missed our pass mark (0.2 eV and 25%, with differences under 50% off and 85% right in sign). Trends between faces are barely tested. No measured case had a halogen, a precursor or a large ligand, or was on Mo or a compound.", "A random 75 early fragments were searched again, about three times as hard and from another seed. In rev-vdW-DF2 that found a state over 0.1 eV lower (3% of a mean formation energy) in 6 of them, by at most 0.8 eV. The larger ones among them had had about 50 to 65 starts on PET-MAD, where later ones have 112."], "first_starts_that_became_something_else_on_PET-MAD": {"cyclo[C(CF3)CHC(CF3)OSi(CH3)O]*": 14, "Si(CH3)(OC(CF3)(CHC(CF2)(O)))* + F*": 2, "SiF(CH3)(OC(CF3)(CHC(CF2)(O)))*": 1}, "formation_energy_eV": {"reaction": "6 CH4(g) + SiH4(g) + 2 H2O(g) + 6 HF(g) → Si(CH3)(OC(CF3)(CHC(CF3)(O)))* + 17 H2(g)", "rev-vdW-DF2": 8.87, "r²SCAN+rVV10": 9.02, "optB88-vdW": 8.54, "RPBE": 12.89, "range": "4.35 eV, 44% of their mean size (0.48 eV without RPBE)", "signs": "agree"}, "in_rev-vdW-DF2": {"bonded": "Si to 3 Cu; C to 1 Cu (×3); O to 2 Cu", "bonds_to_the_slab_Å": {"Si5–Cu(s)": [2.28, 2.47, 2.52], "C7–Cu(s)": [2.07], "C8–Cu(s)": [2.35], "C10–Cu(s)": [2.28], "O11–Cu(s)": [2.12, 2.22]}, "own_bonds_Å": {"C1–Si5": 1.87, "Si5–O6": 1.66, "O6–C7": 1.42, "C7–C8": 1.47, "C8–C10": 1.4, "C10–O11": 1.32, "C10–C12": 1.53, "C12–F13": 1.36, "C12–F14": 1.36, "C12–F15": 1.36, "C7–C16": 1.53, "C16–F17": 1.36, "C16–F18": 1.36, "C16–F19": 1.37}, "bader_charge_e": -0.64, "bader_charges_e": {"C1": -0.74, "Si5": 1.73, "O6": -1.29, "C7": 0.38, "C8": -0.09, "C10": 0.62, "O11": -1.09, "C12": 1.73, "F13": -0.64, "F14": -0.65, "F15": -0.61, "C16": 1.71, "F17": -0.64, "F18": -0.61, "F19": -0.65}, "work_function_eV": {"clean": 5.04, "with_it": 5.12}, "d_band_centre_of_the_bonded_atoms_when_clean_eV": -2.45, "largest_move_of_a_slab_atom_Å": 0.18, "wavenumbers_cm-1": "27 41 46 51 65 70 80 87 102 110 131 147 160 186 204 232 256 271 293 306 317 362 406 424 466 504 536 546 594 620 645 689 697 704 719 782 791 832 885 976 1028 1051 1064 1082 1089 1135 1167 1211 1219 1315 1382 1389 1444 2936 3013 3042 3079", "poses_and_their_eV_above_it_on_the_structures_mesh": [["Si to 3 Cu; C to 1 Cu (×3); O to 2 Cu", 0.0], ["Si to 3 Cu; C to 1 Cu (×3); O to 1 Cu", 0.05], ["Si to 3 Cu; C to 1 Cu; O to 3 Cu", 0.1], ["Si to 2 Cu; C to 1 Cu (×2); O to 1 Cu", 0.11]], "structure_Å": "C1 0.00 0.00 3.31; H2 0.30 1.00 2.95; H3 -0.97 0.07 3.83; H4 0.75 -0.38 4.02; Si5 -0.17 -1.21 1.90; O6 -0.52 -2.60 2.73; C7 -0.78 -3.89 2.19; C8 -2.20 -4.27 2.29; H9 -2.43 -5.25 2.70; C10 -3.26 -3.36 2.23; O11 -3.18 -2.11 1.79; C12 -4.49 -3.68 3.08; F13 -4.75 -5.01 3.15; F14 -5.62 -3.07 2.64; F15 -4.28 -3.24 4.34; C16 0.09 -4.83 3.02; F17 1.41 -4.56 2.90; F18 -0.19 -4.75 4.35; F19 -0.09 -6.14 2.68; Cu(s) 0.80 -1.86 -0.06; Cu(s) -0.55 0.34 0.01; Cu(s) -1.82 -1.79 0.07; Cu(s) -0.50 -4.11 0.16; Cu(s) -3.12 -4.24 0.13; Cu(s) -4.39 -1.87 0.06"}, "run_times": ["a search for a fragment's poses with the learned potential PET-MAD (119 atoms): 1,048 s on 16 vCPUs (Intel Xeon).", "relaxations with a learned potential, and not DFT (119 atoms): 35 s on one shared H100.", "rev-vdW-DF2 relaxation of a slab, 5 runs (100 to 119 atoms): 52 to 1,331 s each on 16 vCPUs (AMD EPYC, Intel Xeon).", "rev-vdW-DF2 single point on a slab, with a search for lower electronic states, 3 runs (100 to 119 atoms): 39 to 812 s each on 16 vCPUs (AMD EPYC, Intel Xeon).", "r²SCAN+rVV10 single point on a slab, with a search for lower electronic states, 2 runs (100 to 119 atoms): 264 to 381 s each on 16 vCPUs (AMD EPYC).", "optB88-vdW single point on a slab, with a search for lower electronic states, 2 runs (100 to 119 atoms): 194 to 230 s each on 16 vCPUs (Intel Xeon).", "RPBE single point on a slab, with a search for lower electronic states, 2 runs (100 to 119 atoms): 118 to 261 s each on 16 vCPUs (Intel Xeon).", "rev-vdW-DF2 force constants of an adsorbate by finite differences in the DFT code, 4 runs (119 atoms): 888 to 4,178 s each on 16 vCPUs (AMD EPYC, Intel Xeon)."]}